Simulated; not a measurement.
{"formula": "Pd6GaSe2", "space_group": "I4mm", "property": "orbital make-up of the electronic states", "method": {"name": "r²SCAN, with Löwdin's projections of the states", "program": "our DFT code", "known_error": "In our tests on 61 crystals, our DFT code and VASP agreed within 0.05 eV on a centre and 1 point on a share nine times in ten, but another choice of orbitals often changes a share by 10 to 60% of itself, and typically moves a centre by 0.1 eV, or by 0.3 for an early metal's d and 0.7 for a metal's p."}, "notes": ["Our DFT code projects the states on free atoms' orbitals, made orthogonal by Löwdin's method, and our own script averages over energy, so counts and shares are approximate.", "A shell's centre is the mean energy of the middle 80% of its filled states, over all its element's atoms, and its marks are the means around their 10% and 90% points. Its count includes its share of the bonds, so a formally empty shell has one too.", "Energies are from the Fermi level, and states are counted down to −12 eV, or −17 for Ga 4s, Ga 4p and Se 4p. A shell may have gaps between its marks, so its centre is a mean and needn't be a level. Weight in a distant band can pull a mark far out, and the centre too.", "Densities of states are of both spins, and are converged to about 5%, except beside narrow peaks and in dips. Those at the Fermi level are averaged over about 0.1 eV, so beside a steep edge they take in its tail.", "The rest of the states lies in shells that aren't named, such as most elements' outer s, or in no orbital, as between the atoms. Most metals' empty p shells aren't projected on, so their neighbours' counts and shares take in part of that weight.", "These states are calculated without spin–orbit coupling, which would split Se 4p."], "structure": {"cell": {"a": 3.934, "c": 19.822}, "sites": [["Pd", "2a", 0, 0, 0], ["Pd", "2a", 0, 0, 0.2945], ["Pd", "4b", 0, 0.5, 0.0959], ["Pd", "4b", 0, 0.5, 0.4038], ["Ga", "2a", 0, 0, 0.4978], ["Se", "2a", 0, 0, 0.1723], ["Se", "2a", 0, 0, 0.8176]], "relaxed_in": "r²SCAN", "starting_structure": "a calculated one, made by putting other elements into a structure from the Materials Project or the Crystallography Open Database and relaxing it with the learned potential PET-OMat"}, "values": {"filled_shells": {"Pd 4d": {"electrons_per_atom": 9.2, "centre_eV": -2.9, "lower_mark_eV": -5.2, "upper_mark_eV": -1.1}, "Ga 4s": {"electrons_per_atom": 1.2, "centre_eV": -6.67, "lower_mark_eV": -8.5, "upper_mark_eV": -0.9}, "Ga 4p": {"electrons_per_atom": 2.0, "centre_eV": -3.99, "lower_mark_eV": -6.0, "upper_mark_eV": -1.3}, "Se 4p": {"electrons_per_atom": 4.3, "centre_eV": -4.37, "lower_mark_eV": -6.2, "upper_mark_eV": -0.8}}, "states_at_the_fermi_level_per_eV_per_atom": 0.44, "mean_states_per_eV_per_atom_in_ranges_from_the_fermi_level": {"−1.5 to 0 eV": 0.91, "−0.3 to 0 eV": 0.57, "0 to 0.3 eV": 0.42, "0 to 1.5 eV": 0.4}, "shares_at_the_fermi_level_percent": {"Pd 4d": 58, "Se 4p": 31, "Ga 4p": 3, "Ga 4s": 1, "the rest": 7}, "states_at_the_fermi_level_per_eV_per_atom_of_its_element": {"Pd 4d": 0.38, "Ga 4s": 0.052, "Ga 4p": 0.11, "Se 4p": 0.6}}, "ground_state": {"method": "r²SCAN", "program": "our DFT code", "energy_above_hull_meV_per_atom": 35, "magnetic_order": "none"}, "notes_on_the_results": {"notes": ["Within 1.5 eV of the Fermi level the density of states, per eV and atom and averaged over about 0.1 eV, is highest (1.74) at the lower end of that range. Within 1.5 eV of the Fermi level it is lowest (0.22) at the upper end of that range."]}, "run_times": {"this_property": ["Our DFT code, r²SCAN single point with density of states (9 atoms, 9×9×9 k-mesh, 17×17×17 k-mesh for the density of states): 50 s on 16 vCPUs (AMD EPYC)."]}}